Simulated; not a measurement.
{"formula": "Ag3MnF8", "space_group": "R-3", "property": "lattice thermal conductivity", "of": {"temperature_K": 300}, "method": {"name": "the phonons' Boltzmann equation with three-phonon, four-phonon and isotope scattering but none by electrons or spins, and wave-like tunnelling between branches, on forces from r²SCAN+U", "program": "The DFT code, phono3py 4.13 and FourPhonon 1.3, with our own scripts for the force constants", "known_error": "In our tests near 300 K, some in PBEsol, crystals that were too anharmonic for this method or had imaginary modes came out at 0.3 to 4 times the measured value."}, "notes": ["The crystal is taken as perfectly ordered, and any mixing of its elements on one kind of site, as in a solid solution, would usually lower the conductivity, and greatly if their masses differ widely.", "The forces are those of the ferromagnetic state that was calculated, at 0 K. Heat that the spins carry is left out, and so is their scattering of phonons. That scattering would lower the lattice's part, above all where the spins are disordered. In r²SCAN+U the crystal has no gap, or one of under 0.1 eV. Heat that electrons carry, which is most of a good metal's, is left out, and so is their scattering of phonons. In our test, InAs, InSb and black phosphorus, whose calculated gaps are under 0.1 eV, came within 13% of their measured conductivities. Cu, TiC and θ-TaN came within 15% of the lattice's part in published calculations that have that scattering, but W was 4 times as high. Al was about 2 to 3.5 times as high as published even without it. TiN, HfN, TaC and NbC, which were checked for their high values, were 4 to 9 times as high as published lattice parts.", "An element's sites are numbered in the order in which the structure lists them.", "The supercells' electrons are smeared by 0.2 eV, which weakens any anomaly that comes from the Fermi surface.", "Wavevectors q are in the reciprocal axes of the conventional cell.", "The remaining notes are on the crystal's structure and ground state.", "r²SCAN+U can choose the wrong magnetic order, or give one to a crystal that really has none."], "caution": "Some of these results are doubtful; see the notes after them.", "values": {"conductivity_W_per_m_K": null}, "structure": {"cell": {"a": 7.428, "c": 10.141}, "sites": [["Ag", "9d", 0.5, 0, 0.5], ["Mn", "3b", 0, 0, 0.5], ["F", "6c", 0, 0, 0.1454], ["F", "18f", 0.0985, 0.5417, 0.2677]], "relaxed_in": "r²SCAN+U (U = 1.7 eV on Mn)", "starting_structure": "a guess, made by putting other elements into another crystal's structure, and relaxing or resizing it with learned potentials"}, "ground_state": {"method": "r²SCAN+U", "program": "dft", "energy_above_hull_meV_per_atom": 0, "magnetic_order": "ferromagnetic", "kind_of_order_is_decided_in_this_method": false}, "notes_on_the_results": {"notes": ["The conductivity isn't settled, since at 300 K the calculated widths of its phonons are on average 10.8% of their frequencies, and we trust this perturbation theory only up to 8%. Without four-phonon scattering, whose calculated rates are unsure once they are so high, the mean width would be 5.5%. The fitted force constants give no imaginary phonon.", "The solution itself came to 0.88 W/(m K), as a mean over directions. That and the figures below may be far off, and count as no values. In our tests, crystals that were too anharmonic mostly came out at 0.4 to 0.9 times their measured conductivities, but CuI at 4 times. The force constants were fitted to the forces in 118 randomly displaced supercells, without the long-range forces of Born charges, which need a gap.", "By direction, the solution came to 0.95 W/(m K) in the plane of a and b, and 0.72 along c.", "The heat capacity is 2.68 MJ/(m³ K). In displacements as large as classical thermal motion's, the cubic forces are 22% of the harmonic ones. The strongest bonds set that figure, which says little of a loosely held atom. Over all the modes, most of which carry little heat, the phonons' widths are on average 10.8% of their frequencies, and would be 5.5% without four-phonon scattering. Four-phonon collisions make 31% of the scattering of those that carry the heat.", "Half of the heat is carried by phonons below 51 cm⁻¹, and nine tenths below 277, in a spectrum that reaches 582 and whose widest gap runs from 387 to 457. Half is carried by free paths of over 1.4 nm, in modes that hold 3.2% of the heat capacity. Half is carried by phonons that are faster than 1.6 km/s, and half by those that live longer than 0.96 ps. These medians follow whichever modes still carry the heat, so more scattering can raise them.", "By frequency, in steps of 50 cm⁻¹ from zero, the shares of the heat are 49, 18, 11, 7, 3, 6 and 3%, with 4% above 350. By branch, counted from the lowest at each wavevector, the first 6 carry 17, 21, 2, 16, 2 and 1%, and the other 30 together 41%.", "These are the 8 modes with the largest shares of the heat on this mesh of 735 wavevectors, each with its number of equivalent wavevectors, its frequency, speed and lifetime, and their joint share: branch 4 at q = (1/7, 0, 0), ×6, 32 cm⁻¹, 4.0 km/s, 3.1 ps, 3.9%; branch 4 at q = (1/7, 0, 1/5), ×6, 37 cm⁻¹, 3.6 km/s, 3.2 ps, 2.9%; branch 1 at q = (1/7, 0, 0), ×6, 9 cm⁻¹, 1.3 km/s, 16 ps, 2.1%; branch 4 at q = (0, 1/7, 1/5), ×6, 35 cm⁻¹, 3.3 km/s, 3.0 ps, 2.1%; branch 4 at q = (0, 0, 1/5), ×2, 26 cm⁻¹, 3.9 km/s, 5.2 ps, 2.0%; branch 2 at q = (1/7, 0, 1/5), ×6, 22 cm⁻¹, 2.4 km/s, 4.0 ps, 1.6%; branch 2 at q = (1/7, 0, 0), ×6, 13 cm⁻¹, 1.8 km/s, 5.9 ps, 1.5%; branch 2 at q = (0, 1/7, 1/5), ×6, 23 cm⁻¹, 2.3 km/s, 3.7 ps, 1.3%. The modes nearest Γ also stand for the longer waves that the mesh misses, so their shares, and those of the lowest frequencies, depend on the mesh. The four-phonon rates are sampled at random, so the lifetime and share of a mode that is scattered mostly that way can be far off.", "It would be 31% higher without four-phonon scattering, the same with one isotope of each element, and the same by relaxation times, which treat every collision as resisting the flow. Tunnelling between modes gives 44% of it, or 0.39 W/(m K), which is left out of the shares of the heat above. Our own correction for the longest sound waves, which phono3py's mesh samples poorly, gives 5% of the conductivity. In grains of 100 nm, whose walls scatter every phonon, it is 0.85 W/(m K), or 97% as much. That includes 0.39 W/(m K) of tunnelling, which was calculated again with the walls' scattering added to the modes' widths. Of the heat in those grains, tunnelling aside, half is carried below 53 cm⁻¹ and nine tenths below 280, and the lowest three branches carry 39%. With tunnelling, the conductivity within such a grain is 0.93 W/(m K) along a, 0.93 along b and 0.70 along c. Tunnelling isn't calculated again for the mean values without four-phonon scattering and with one isotope of each element, but is held at 0.39 W/(m K).", "By the fitted force constants, the lowest optical mode at Γ is 18 cm⁻¹, moving the atoms mostly perpendicular to c, with 100% of its kinetic energy on F (100% on F2); and the lowest mode of the waves that double the cell, at q = (0, 0, 3/2), is 35 cm⁻¹, moving the atoms mostly perpendicular to c, with 79% of its kinetic energy on Ag and 17% on F (10% on F1). Under 40 cm⁻¹ the fit can be off by tens of cm⁻¹, and can hide a weak instability. A mode can be low because its atoms are heavy, so these shares needn't show which atom is held most loosely.", "At 300 K its phonons are strongly damped. Heat then also shifts their frequencies, which is left out, and can change the value by a third or more.", "In its harmonic spectrum, by frozen waves, a mode at Γ or on the zone's boundary is too soft, beside the calculation's noise, to be sure of its frequency or that it's real.", "The remaining notes are on the crystal's structure and ground state.", "The crystal's relaxation began in space group P-1 with 12 atoms in the primitive cell, and ended within 0.03 Å of the higher symmetry of space group R-3.", "Learned potentials relaxed some other structures of this formula and put them higher, and DFT didn't calculate them, so one may still be lower.", "The magnetic order is undecided, since the lowest states are too close to rank with confidence.", "The ground state's Fermi level lies about 0.3 eV below a gap of about 0.9 eV, with 1 hole between them for every 12 atoms.", "The crystal comes out as a metal with its U, which suits insulators: a U favours moments, and an order of charges or orbitals that would open a gap can be missed."]}, "run_times": {"this_property": ["Drawing of randomly displaced supercells: 2 s on 4 vCPUs (Intel Xeon).", "r²SCAN+U single point, 122 runs (spin-polarised): from 33 s (36 atoms, 36 k-points) to 2.7 min (60 atoms, 60 k-points) on 16 vCPUs (AMD EPYC), summing to 2.2 h.", "phono3py and FourPhonon, phonon Boltzmann transport with three-phonon scattering and randomly sampled four-phonon processes, after a fit of force constants to given forces (12 atoms, 735 three-phonon q-points): 4.1 min on 16 vCPUs (AMD EPYC).", "Together these used 36 vCPU-hours."]}}